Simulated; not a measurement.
{"molecule": "RhCp(C2H4)", "what": "The cross section and rate for the ionisation of (cyclopentadienyl)(ethylene)rhodium by electrons, with its polarisability, in the gas", "formula": "C7H9Rh", "ligands": {"Cp": "cyclopentadienyl", "C2H4": "ethylene"}, "about": "Each species is calculated as one molecule in vacuum, in its lowest form found. Molecules are chosen to fill series, and some have never been made.", "series": ["The ions of MCp(C2H4), in the gas", "The ions of Rh(C2H4)X, in the gas", "The ions of RhCpL (L neutral), in the gas", "The ions of RhCp(C2H4)ₙ, in the gas"], "method": {"structure": "The lowest form found of the neutral, a singlet, from starts that the learned potential OrbMol-v2 proposed. It was relaxed in ωB97X-D3(BJ), in PySCF.", "cross_section": "The binary-encounter-Bethe (BEB) model of Kim and Rudd (Phys. Rev. A 50, 3954), a formula with no fitted constant, on the binding and kinetic energies of Hartree–Fock orbitals from PySCF 2.15.1. Those are in def2-TZVP. The level with the largest share (82%) of the orbital that ωB97X-D3(BJ)'s ion lacks is moved to ωB97M-V's vertical ionisation energy, as is any that lies above that, and the others keep Hartree–Fock's energies, which are often too deep. The rates depend strongly on those levels, so they're rougher than the peak. It's the total over all the ions that a collision gives, but leaves out excitation followed by autoionisation. Orbitals of like energies are listed together. Atoms beyond Ne have that basis uncontracted, and SBKJC core potentials, after Huo and Kim (Chem. Phys. Lett. 319, 576). Ionisation from those cores is left out.", "on_G₀W₀'s_levels": "The same sum, on ωB97X-D3(BJ)'s orbitals in that basis, with their binding energies from PySCF's G₀W₀ (density-fitted, by analytic continuation), and with no level moved. Each estimates a band of the photoelectron spectrum, without spin–orbit coupling, though beyond about 20 eV a real band often breaks up into satellites. Levels that DFT puts deeper than 40 eV only keep DFT's energies, and are marked so. A level's make-up is Löwdin's, in the free atoms' orbitals.", "dipole_and_polarisability": "ωB97M-V without its VV10 term, in PySCF, with all electrons in x2c-TZVPPall and diffuse functions. The polarisability is the electronic part alone, from the dipole in small static fields."}, "checks_against_measurements": ["On 1 measured peak cross section of a transition metal's compound, BEB on Hartree–Fock's levels is off by 0.30 Å² (2.0%), but that is too few to judge. BEB on G₀W₀'s levels is off by 9.7%.", "The rates, and the cross sections away from the peak, aren't checked.", "On 23 measured first photoelectron bands of transition metals' compounds (mostly closed shells), G₀W₀ is off by a mean of 0.25 eV (2.6%) and at most 0.7 eV, which passes the limit of 5% that was set beforehand. Their deeper levels aren't checked.", "On 16 measured polarisabilities (of hydrides, halides, three metallocenes and OsO4), ωB97M-V is off by a mean of 0.31 Å³ (3.6%), which passes the limit of 6% that was set beforehand, as do its trends. It had no case like this one, so this counts as unchecked."], "vertical_ionisation_energy_eV": {"ωB97M-V": 6.96, "PBE0-D3(BJ)": 6.87, "r²SCAN-D4": 6.81, "B2GP-PLYP-D3(BJ)": 6.99, "CCSD(T)": 7.01}, "Hartree–Fock_orbitals_[binding_eV,kinetic_eV,electrons]": [[7.3, 40.2, 2, "moved to the ionisation energy"], [9.4, 37.9, 2], [10.2, 63.9, 2], [10.5, 68.7, 2], [10.9, 44.2, 2], [11.2, 50.2, 2], [11.3, 63.6, 2], [13.4, 29.3, 2], [14.5, 32.8, 4], [14.5, 36.9, 2], [15.1, 34.0, 2], [15.7, 33.7, 4], [16.8, 26.3, 2], [19.5, 27.0, 2], [20.3, 35.8, 4], [21.4, 33.7, 2], [26.3, 41.3, 4], [27.4, 38.6, 2], [31.9, 38.5, 2], [63.8, 64.8, 6], [101.2, 43.2, 2], [305.7, 435.9, 14]], "BEB_cross_section_Å²": {"8 eV": 0.277, "10 eV": 0.888, "12 eV": 2.06, "15 eV": 4.28, "20 eV": 8.69, "30 eV": 15.2, "50 eV": 20.7, "70 eV": 21.9, "100 eV": 21.4, "200 eV": 17.1, "500 eV": 10.1, "1000 eV": 6.17}, "its_peak": {"eV": 75, "Å²": 21.9}, "BEB_rate_coefficient_for_Maxwellian_electrons_m³_per_s": {"kT = 2 eV": {"value": 1.2e-15, "with_the_methods'_highest_and_lowest_ionisation_energies": [1.2e-15, 1.3e-15]}, "kT = 3 eV": {"value": 6.9e-15, "with_the_methods'_highest_and_lowest_ionisation_energies": [6.8e-15, 7.2e-15]}, "kT = 5 eV": {"value": 3.5e-14, "with_the_methods'_highest_and_lowest_ionisation_energies": [3.5e-14, 3.6e-14]}, "kT = 10 eV": {"value": 1.6e-13, "with_the_methods'_highest_and_lowest_ionisation_energies": [1.6e-13, 1.6e-13]}}, "on_G₀W₀'s_levels": {"G₀W₀_levels_[binding_eV,kinetic_eV,electrons,make-up]": [[6.9, 48.1, 2, "63% C 2p, 34% Rh 4d"], [7.8, 66.0, 2, "81% Rh 4d"], [8.4, 65.0, 2, "78% Rh 4d"], [8.6, 69.2, 2, "86% Rh 4d"], [9.4, 35.1, 2, "86% C 2p"], [10.2, 47.6, 2, "53% C 2p, 41% Rh 4d"], [10.6, 43.1, 2, "68% C 2p, 27% Rh 4d"], [12.3, 29.4, 2, "51% C 2p, 44% H 1s"], [13.3, 37.0, 4, "76% C 2p"], [13.6, 32.3, 4, "78% C 2p"], [14.2, 34.1, 4, "65% C 2p, 24% H 1s"], [15.3, 26.0, 2, "64% C 2p, 27% H 1s"], [17.7, 27.1, 2, "53% C 2p, 29% H 1s"], [18.1, 36.7, 4, "48% C 2p, 26% C 2s"], [18.8, 34.7, 2, "36% C 2s, 35% H 1s"], [22.7, 42.3, 4, "55% C 2s, 29% C 2p"], [23.4, 39.5, 2, "62% C 2s, 21% H 1s"], [27.0, 39.1, 2, "62% C 2s, 25% C 2p"], [55.7, 65.3, 4, "99% Rh 4p", "DFT's"], [56.5, 64.8, 2, "98% Rh 4p", "DFT's"], [89.3, 43.8, 2, "96% Rh 4s", "DFT's"], [279.8, 435.5, 14, "99% C 1s", "DFT's"]], "BEB_cross_section_Å²": {"8 eV": 0.284, "10 eV": 1.48, "12 eV": 3.25, "15 eV": 6.34, "20 eV": 11.8, "30 eV": 19.3, "50 eV": 25.0, "70 eV": 26.1, "100 eV": 25.2, "200 eV": 19.9, "500 eV": 11.7, "1000 eV": 7.08}, "its_peak": {"eV": 70, "Å²": 26.1}, "BEB_rate_coefficient_for_Maxwellian_electrons_m³_per_s": {"kT = 2 eV": 1.8e-15, "kT = 3 eV": 1e-14, "kT = 5 eV": 4.9e-14, "kT = 10 eV": 2.1e-13}, "agreement": "Its first level, at 6.90 eV, is 1% below ωB97M-V's vertical ionisation energy. Its peak is 19% above that on Hartree–Fock's levels, and its rate at kT = 3 eV is 45% above theirs."}, "in_ωB97M-V": {"dipole_moment_D": 0.91, "mean_polarisability_Å³": 16.8}, "atoms_in_ωB97X-D3(BJ)_Å": "Rh 0.000 0.000 0.000; C -0.243 1.491 -1.411; C -0.943 2.007 -0.247; C 0.016 2.145 0.766; C 1.327 1.839 0.216; C 1.184 1.510 -1.138; H -0.697 1.295 -2.384; H -2.013 2.191 -0.167; H -0.176 2.449 1.795; H 2.264 1.880 0.773; H 1.978 1.258 -1.840; C -0.049 -1.800 -1.005; C -1.338 -1.499 -0.463; H 0.138 -1.718 -2.082; H 0.575 -2.553 -0.504; H -2.159 -1.181 -1.115; H -1.671 -2.030 0.440", "run_times": ["ωB97X-D3(BJ) relaxations of a neutral species, with its vibrations, and its single points in four functionals and with spin–orbit coupling, and its ions at that structure, its Hartree–Fock orbitals and its dipole in small fields, in PySCF (17 atoms): 1,166 s on 8 vCPUs (AMD EPYC).", "ωB97X-D3(BJ) single points of a neutral and its cation, with the neutral's Hartree–Fock orbitals and G0W0 levels, in PySCF (17 atoms): 159 s on 8 vCPUs (Intel Xeon)."]}